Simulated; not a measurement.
{"formula": "La2NiCoO6", "space_group": "R-3", "property": "electronic permittivity and Born charges", "method": {"name": "HSE06 perturbation theory, with the ions held, on the structure from r²SCAN+U (U = 2.4 eV on Ni and 2.3 eV on Co), in its magnetic order", "program": "dft", "known_error": "In our tests of HSE06 on 15 magnetic insulators, beside four in which it gave no value or didn't finish, the electronic permittivity was typically 6% from the measured one, and no crystal's mean error was much over 10%, except in two compounds of Eu, whose values were 20 and 51% too high."}, "notes": ["The indices and the reflectance, at normal incidence, hold well below the gap and above the vibrations, and the polarisability is by Clausius and Mossotti's relation. A single permittivity is a mean over directions, and the single index and the reflectance follow from the mean electronic permittivity. The principal indices are listed lowest first, and the birefringence is their spread.", "Tensors have x along a and y in the plane of a and b, and a Born tensor is that of the atom at its site's listed position, with a row for each direction of the field.", "The structure's stability wasn't tested in HSE06.", "The remaining notes are on the crystal's structure and ground state.", "In our tests on oxides, the gap in r²SCAN with a U missed measured ones by 0.5 eV on average, and was about as often too wide as too narrow.", "r²SCAN+U can choose the wrong magnetic order, or give one to a crystal that really has none."], "caution": "Some of these results are doubtful; see the notes after them.", "structure": {"cell": {"a": 5.495, "c": 13.142}, "sites": [["La", "6c", 0, 0, 0.2503], ["Ni", "3a", 0, 0, 0], ["Co", "3b", 0, 0, 0.5], ["O", "18f", 0.0114, 0.4486, 0.2488]], "relaxed_in": "r²SCAN+U (U = 2.4 eV on Ni and 2.3 eV on Co)", "starting_structure": "a calculated one from the Materials Project"}, "values": {"electronic_permittivity": 8.01, "refractive_index": 2.83, "principal_refractive_indices": [2.818, 2.838, 2.838], "birefringence": 0.02, "reflectance_below_the_gap": 0.228, "electronic_polarisability_Å3_per_formula_unit": 19.2, "electronic_permittivity_tensor": [[8.05, 0, 0], [0, 8.05, 0], [0, 0, 7.94]], "born_charges_e": [{"site": "La", "mean": 4.31, "tensor": [[4.43, 0.36, 0], [-0.36, 4.43, 0], [0, 0, 4.06]]}, {"site": "Ni", "mean": 2.67, "tensor": [[2.72, -0.18, 0], [0.18, 2.72, 0], [0, 0, 2.58]]}, {"site": "Co", "mean": 3.29, "tensor": [[3.25, 0.41, 0], [-0.41, 3.25, 0], [0, 0, 3.37]]}, {"site": "O", "mean": -2.43, "tensor": [[-2.33, -0.7, 0.56], [-0.38, -2.62, 0.4], [0.47, 0.71, -2.34]]}]}, "ground_state": {"method": "r²SCAN+U", "program": "dft", "energy_above_hull_meV_per_atom": 0, "magnetic_order": "ferromagnetic"}, "notes_on_the_results": {"notes": ["Where the gap without exact exchange is narrow or closed, as it is here, HSE06's electronic permittivity can be far off."]}, "run_times": {"this_property": ["HSE06 single point (10 atoms, 4×4×4 k-mesh, spin-polarised): 75 s on 16 vCPUs (AMD EPYC).", "HSE06 DFPT permittivity and Born charges with their ground state (10 atoms, 4×4×4 k-mesh, further k-points of its own for the field's response, spin-polarised): 8.8 min on 16 vCPUs (AMD EPYC).", "Together these used 2.7 vCPU-hours."]}}